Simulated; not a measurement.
{"material": "Zn0.67Mg0.33O with Ge on 2.08% of the cation sites and compensating vacancies on 2.08% of the cation sites, stress-free", "series": ["Zn0.67Mg0.33O with 1 X on cation sites and 1 cation vacancy, in a cell of 48 formula units, stress-free: the element X changes", "Zn0.67Mg0.33O with n Ge on cation sites and n cation vacancies, in a cell of 48 formula units, stress-free: the number n changes"], "method": "Plane-wave PAW DFT in our DFT code, with static nuclei, in a neutral periodic cell of 48 formula units, Zn30Mg16GeO48. Structures were searched with the learned potential PET-MAD, which also proposed the steps, and relaxed on r²SCAN+rVV10's forces at the k-point (¼, ¼, ¼). Values in r²SCAN, PBEsol and LDA are each relaxed again in that functional, on its own lattice, and HSE06's are single points on the r²SCAN+rVV10 structures. Energies, gaps and charges are taken on four k-points that include Γ, after a search for lower electronic states, which also tries spin in the main method, and in the others if the gap is narrow. A gap is between the last filled and the first empty level there, a defect's included. The smooth cutoff is centred at 570 eV, or 510 eV in HSE06. The cell's size and c/a are free, and it keeps its hexagonal shape. The cations are in one fixed quasi-random arrangement. Coordinations are Hoppe's effective ones, with their weighted bond lengths. The dopants' and vacancies' sites aren't searched again in the reversed state, so it can differ in energy. Uniform reversal is a climbing elastic band on which the columns of atoms along c are held in step. The atoms are otherwise free. A barrier is its top over the starting state. That top wasn't tested for a second unstable direction, so a lower way may lie beside it. The polarisation is half the charge that a reversal moves along c, by Berry phases. Those phases, and the images' and the reversed state's energies, are at (¼, ¼, ¼). The steepest slope is the field along c at which the band's own path would run downhill throughout. Nothing is relaxed in a field, so it only estimates the intrinsic coercive field. Real films switch by nuclei and moving walls, at lower fields. The free path holds no atoms, and its barrier depends on the cell's size. It was searched with PET-MAD, on which its way between the saddles rests. The other methods have only the saddle that is highest in the main one.", "known_errors": ["The checks against measurements give mean differences, for r²SCAN+rVV10 unless another method is named. Our marks were set beforehand. A value's is in brackets, and changes between compositions or stresses have to be within 50% of their size, with 80% going the right way.", "The polarisation, against the remanent one of AlScN, AlBN, AlYN, AlGdN, GaScN and ZnMgO films: 7% off on 15 values (mark 10%); the changes are 37% off; 6 of 6 go the right way. This met our marks.", "The steepest slope of a uniform reversal's energy against its polarisation, in stress-free cells, against alloy films' coercive fields: 4.0 times as large on 9 values (mark 50%). This missed our marks. In clamped AlScN it's 6 times. Films switch by nuclei and moving walls.", "That slope's relative changes, against those of coercive fields: the changes are 39% off; 12 of 14 go the right way. This met our marks.", "Barriers have no measured values. Other dopants weren't checked, nor the effects of vacancies.", "VASP's r²SCAN+rVV10 differs by 1% on 6 barriers (of 228 meV per formula unit on average).", "In undoped crystals, on 24 barriers (of 409 meV per formula unit on average), the differences from the RPA are 3% for r²SCAN+rVV10, 4% for r²SCAN, 8% for PBEsol, 4% for LDA and 2% for HSE06.", "The free path is searched twice, the second time harder, and the lower sound one is kept. ", "Our DFT code warns that the Berry phases' mesh is coarse, but 2×2×4 k-points changed 7 polarisations by 0.2% at most.", "Another quasi-random arrangement of the dopants changed 12 uniform barriers by 4% on average, and 19 meV per formula unit at most."], "starting_state": {"r²SCAN+rVV10": {"a_A": 3.244, "c_A": 5.149, "c_over_a": 1.587, "mean_u": 0.3889, "least_and_most_buckling_of_a_column_A": [-0.09, 0.69], "volume_per_cation_site_A3": 23.47, "by_element": {"Zn": {"coordination": 4.0, "bond_A": 1.968, "bader_charge_e": 1.28}, "Mg": {"coordination": 4.0, "bond_A": 1.962, "bader_charge_e": 1.74}, "Ge": {"coordination": 4.0, "bond_A": 1.779, "bader_charge_e": 2.42}, "O": {"coordination": 3.9, "bond_A": 1.958, "bader_charge_e": -1.43}}}, "gap_eV": {"r²SCAN+rVV10": 1.66, "HSE06": 2.89}}, "uniform_reversal": {"by the layered hexagonal structure": {"motion": "Each buckled layer flattens, and buckles the other way.", "barrier_meV_per_formula_unit": {"r²SCAN+rVV10": 37.0, "r²SCAN": 46.0, "PBEsol": 45.0, "LDA": 40.3, "HSE06": 56.1}, "polarisation_uC_per_cm2": {"r²SCAN+rVV10": 80.6, "r²SCAN": 80.4, "PBEsol": 80.8, "LDA": 82.8}, "steepest_slope_as_a_field_there_and_back_MV_per_cm": {"r²SCAN+rVV10": [10.2, 7.6], "r²SCAN": [11.9, 9.2], "PBEsol": [11.5, 8.2], "LDA": [11.1, 7.7]}, "reversed_state's_energy_meV_per_formula_unit": {"r²SCAN+rVV10": 4.1, "r²SCAN": 4.7, "PBEsol": 4.4, "LDA": 4.5}, "r²SCAN+rVV10": {"anions'_mean_travel_against_the_cations_A": 1.173, "effective_charge_of_an_anion_over_that_travel_e": -2.01, "images": {"charge_switched_uC_per_cm2": [0.0, 5.5, 12.5, 21.9, 33.1, 44.9, 71.2, 100.0, 118.9, 134.5, 146.5, 155.1, 161.2], "energy_meV_per_formula_unit": [0.0, 4.1, 14.5, 26.6, 34.6, 37.1, 28.2, 26.4, 29.1, 26.1, 17.4, 7.9, 4.1], "largest_force_left_eV_per_A": 0.03}}, "top": {"r²SCAN+rVV10": {"a_A": 3.382, "c_A": 4.554, "c_over_a": 1.347, "mean_u": 0.4565, "least_and_most_buckling_of_a_column_A": [-0.17, 0.24], "volume_per_cation_site_A3": 22.55, "by_element": {"Zn": {"coordination": 4.0, "bond_A": 1.991, "bader_charge_e": 1.29}, "Mg": {"coordination": 4.3, "bond_A": 2.0, "bader_charge_e": 1.74}, "Ge": {"coordination": 4.0, "bond_A": 1.8, "bader_charge_e": 2.44}, "O": {"coordination": 4.0, "bond_A": 1.987, "bader_charge_e": -1.44}}}, "gap_eV": {"r²SCAN+rVV10": 1.85, "HSE06": 3.09}}}}, "lowest_free_path_found": {"search": "PET-MAD relaxed 10 paths, towards 1 reversed state. The one that was kept, by its r²SCAN+rVV10 top, began as the route by the layered hexagonal structure, taken as a moving front. It has 2 high summits in PET-MAD, of which r²SCAN+rVV10 refined 1.", "barrier_meV_per_formula_unit": {"r²SCAN+rVV10": 31.0, "r²SCAN": 39.8, "PBEsol": 39.8, "LDA": 35.2, "HSE06": 49.9}, "r²SCAN+rVV10": {"barrier_eV_per_cell": 1.49, "barrier_over_the_lowest_uniform_one": 0.84, "columns_at_the_top": {"under a fifth of the way": 2, "on their way": 22, "over four fifths of the way": 0}}, "top": {"r²SCAN+rVV10": {"a_A": 3.381, "c_A": 4.556, "c_over_a": 1.347, "mean_u": 0.4596, "least_and_most_buckling_of_a_column_A": [-0.22, 0.37], "volume_per_cation_site_A3": 22.55, "by_element": {"Zn": {"coordination": 4.0, "bond_A": 1.991, "bader_charge_e": 1.29}, "Mg": {"coordination": 4.4, "bond_A": 2.006, "bader_charge_e": 1.74}, "Ge": {"coordination": 4.0, "bond_A": 1.783, "bader_charge_e": 2.44}, "O": {"coordination": 4.1, "bond_A": 1.988, "bader_charge_e": -1.44}}}, "gap_eV": {"r²SCAN+rVV10": 1.89, "HSE06": 3.13}}}, "changes": {"from": "ZnO with Mg on 33.3% of the cation sites, stress-free", "the barrier to uniform reversal by the layered hexagonal structure, in meV per formula unit": {"r²SCAN+rVV10": -14.2, "r²SCAN": -13.8, "PBEsol": -14.3, "LDA": -16.1, "HSE06": -13.9, "methods_agree_on_the_sign": "yes"}, "the barrier on the lowest free path found, in meV per formula unit": {"r²SCAN+rVV10": -20.1, "r²SCAN": -20.0, "PBEsol": -19.5, "LDA": -21.1, "HSE06": -20.1, "methods_agree_on_the_sign": "yes", "note": "The two paths differ in kind, as only one has its rows in step at its top."}, "the polarisation that reverses by the layered hexagonal structure, in μC/cm²": {"r²SCAN+rVV10": -1.9, "r²SCAN": -1.8, "PBEsol": -1.8, "LDA": -2.1, "methods_agree_on_the_sign": "yes"}}, "r²SCAN+rVV10_structure_at_the_top_by_the_layered_hexagonal_structure": {"cell_A": [[10.145, 0.0, 0.0], [0.0, 11.714, 0.0], [0.0, 0.0, 9.107]], "fractional_positions": {"Zn": "0.9934 0.9983 0.9805; 0.1696 0.2451 0.9841; 0.9999 0.1633 0.2353; 0.0031 0.0018 0.4855; 0.1653 0.2556 0.4837; 0.9997 0.1685 0.7317; 0.1751 0.4167 0.7464; 0.1622 0.9200 0.2280; 0.9990 0.4922 0.4984; 0.9950 0.6673 0.7220; 0.1665 0.9188 0.7411; 0.3350 0.1704 0.2419; 0.5051 0.4144 0.2443; 0.5023 0.2481 0.4924; 0.3404 0.5004 0.9950; 0.5048 0.7507 0.9821; 0.5054 0.9166 0.2320; 0.4973 0.7517 0.4855; 0.4968 0.9157 0.7366; 0.8330 0.2456 0.9887; 0.6655 0.1616 0.2284; 0.6642 0.0006 0.4924; 0.8321 0.2501 0.4763; 0.6686 0.1674 0.7373; 0.8289 0.4133 0.7463; 0.6602 0.5046 0.9823; 0.8329 0.9111 0.2574; 0.6718 0.4984 0.4848; 0.6699 0.6689 0.7107; 0.8351 0.9117 0.7103", "Mg": "0.1664 0.4167 0.2226; 0.9995 0.5027 0.9701; 0.1617 0.7501 0.9736; 0.1647 0.7525 0.4916; 0.3335 0.0019 0.9899; 0.4988 0.2515 0.9740; 0.3316 0.9980 0.4770; 0.3315 0.1653 0.7262; 0.4991 0.4190 0.7227; 0.3360 0.6697 0.2305; 0.3302 0.5027 0.4725; 0.3342 0.6650 0.7385; 0.6709 0.9971 0.9742; 0.8297 0.4175 0.2207; 0.8330 0.7505 0.9530; 0.6701 0.6688 0.2535", "Ge": "0.9977 0.6650 0.2400", "O": "0.9948 0.9977 0.2078; 0.1667 0.2481 0.2101; 0.0022 0.1688 0.4617; 0.1630 0.4183 0.4442; 0.0042 0.0017 0.7120; 0.1661 0.2545 0.7113; 0.0004 0.1670 0.9584; 0.1687 0.4178 0.9777; 0.9982 0.5153 0.1961; 0.1503 0.7408 0.2043; 0.0155 0.6544 0.4378; 0.1655 0.9144 0.4513; 0.0013 0.4982 0.7237; 0.1644 0.7486 0.7149; 0.9995 0.6667 0.9720; 0.1681 0.9165 0.9698; 0.3334 0.0020 0.2161; 0.4991 0.2509 0.1996; 0.3328 0.1675 0.4715; 0.4991 0.4141 0.4727; 0.3306 0.9979 0.7037; 0.5003 0.2497 0.7200; 0.3335 0.1648 0.9491; 0.4978 0.4184 0.9466; 0.3367 0.5009 0.2238; 0.5032 0.7505 0.2085; 0.3278 0.6717 0.4544; 0.5001 0.9185 0.4585; 0.3302 0.5023 0.6975; 0.4966 0.7500 0.7133; 0.3302 0.6668 0.9666; 0.4974 0.9181 0.9628; 0.6725 0.9950 0.1989; 0.8340 0.2488 0.2142; 0.6643 0.1666 0.4553; 0.8368 0.4169 0.4443; 0.6639 0.0007 0.7207; 0.8331 0.2515 0.7047; 0.6667 0.1665 0.9634; 0.8332 0.4155 0.9753; 0.6641 0.5027 0.2094; 0.8487 0.7405 0.2088; 0.6534 0.6604 0.4660; 0.8332 0.9287 0.4728; 0.6705 0.4979 0.7114; 0.8361 0.7470 0.7343; 0.6663 0.6672 0.9546; 0.8345 0.9155 0.9494"}}, "run_times": ["one route's r²SCAN+rVV10 relaxations and elastic bands in our DFT code, with starts and steps from PET-MAD (95 atoms): 918 s on 8 vCPUs (Intel Xeon).", "a search for paths with PET-MAD, and its r²SCAN+rVV10 saddles in our DFT code, 2 runs (95 atoms): 2,690 to 3,896 s each on 16 vCPUs (Intel Xeon).", "r²SCAN+rVV10 single points in our DFT code, with a search for lower electronic states and Bader charges (95 atoms): 653 s on 8 vCPUs (Intel Xeon).", "the phases, bands and saddle relaxed again in r²SCAN, in our DFT code, with steps from PET-MAD (95 atoms): 582 s on 8 vCPUs (Intel Xeon).", "r²SCAN single points in our DFT code, with a search for lower electronic states (95 atoms): 216 s on 8 vCPUs (Intel Xeon).", "the phases, bands and saddle relaxed again in PBEsol, in our DFT code, with steps from PET-MAD (95 atoms): 649 s on 8 vCPUs (Intel Xeon).", "PBEsol single points in our DFT code, with a search for lower electronic states (95 atoms): 143 s on 8 vCPUs (Intel Xeon).", "the phases, bands and saddle relaxed again in LDA, in our DFT code, with steps from PET-MAD (95 atoms): 593 s on 8 vCPUs (Intel Xeon).", "LDA single points in our DFT code, with a search for lower electronic states (95 atoms): 149 s on 8 vCPUs (Intel Xeon).", "HSE06 single points in our DFT code, with a search for lower electronic states (95 atoms): 40 s on one H100.", "r²SCAN+rVV10 single points in our DFT code, with a search for lower electronic states and Berry phases (95 atoms): 345 s on 8 vCPUs (Intel Xeon).", "r²SCAN single points in our DFT code, with a search for lower electronic states and Berry phases (95 atoms): 309 s on 8 vCPUs (Intel Xeon).", "PBEsol single points in our DFT code, with a search for lower electronic states and Berry phases (95 atoms): 158 s on 8 vCPUs (Intel Xeon).", "LDA single points in our DFT code, with a search for lower electronic states and Berry phases (95 atoms): 248 s on 8 vCPUs (Intel Xeon)."]}